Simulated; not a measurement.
{"formula": "Bi2Fe4O9", "space_group": "Pbam", "property": "the band gap in LAK, TASK, mTASK or HLE17, semilocal stand-ins for a hybrid", "method": {"name": "a meta-GGA made for gaps, starting from the crystal as relaxed in r²SCAN+U (U = 2.5 eV on Fe)", "program": "VASP 6.6.1", "settings": {"functional": "HLE17"}, "run_in": "HLE17", "in_general": "Each meta-GGA is self-consistent on the ground state's structure and magnetic order, without spin–orbit coupling. Against measured gaps, our mean signed errors for s–p semiconductors and for insulators over 4.5 eV were: TASK +0.1 and −0.5 eV, mTASK +0.4 and +0.5, LAK −0.2 and −2.4, HLE17 −0.3 and −1.7, and r²SCAN −0.6 and −2.5. All were low for oxides with empty d shells, and TASK averaged −0.7 in oxides and fluorides. VASP gives the levels, and our own scripts find the band edges. Any check in GPAW calls Libxc through a wrapper of our own for LAK and HLE17, and makes some of its PAW files afresh.", "caveats": ["HLE17's authors scaled its exchange and correlation empirically, partly to match semiconductors' measured band gaps, and this crystal may have been among those used."]}, "structure": {"cell": {"a": 8.036, "b": 8.462, "c": 6.036}, "sites": [["Bi", "4g", 0.1796, 0.3245, 0], ["Fe", "4e", 0, 0, 0.2592], ["Fe", "4h", 0.1474, 0.6638, 0.5], ["O", "2d", 0, 0.5, 0.5], ["O", "4g", 0.1503, 0.0692, 0], ["O", "4h", 0.134, 0.0931, 0.5], ["O", "8i", 0.1304, 0.7938, 0.2415]], "relaxed_in": "r²SCAN+U (U = 2.5 eV on Fe)", "starting_structure": "a measured one from the Crystallography Open Database"}, "values": {"band_gap_in_HLE17_in_eV": 1.78, "excess_of_the_least_direct_gap_over_the_band_gap_in_HLE17_in_eV": 0}, "notes_on_the_results": {"notes": ["Band gap in HLE17, by VASP, on the structure and in the magnetic order that r²SCAN+U gave: 1.78 eV, direct. That is in the zone of the magnetic cell, which is twice as large as the crystal's primitive cell and folds its bands.", "Band gap in r²SCAN+U itself, by our DFT code in the ground state: 2.60 eV, indirect.", "Moments within atomic spheres in HLE17: Fe 3.61 to 3.88 μB (r²SCAN+U has 3.68 to 3.95), O 0.00 to 0.22 μB (r²SCAN+U has 0.00 to 0.18)."]}, "run_times": {"this_calculation": ["VASP, HLE17 ground state and band-edge search, including its r²SCAN start (60 atoms, 16 k-points, spin-polarised): 3.4 h on 60 vCPUs (Intel Xeon)."]}}